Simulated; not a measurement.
{"formula": "Ba2V3HP6O22", "space_group": "P-1", "property": "effective masses", "method": {"name": "r²SCAN+U without spin–orbit coupling or phonons, as the bare bands' conductivity masses, averaged over each edge's carriers at 300 K", "program": "The DFT code and BoltzTraP2 26.3.1"}, "notes": ["A carrier's mass is the harmonic mean over directions.", "The distance to the next band is the least at one k-point, among the states within 0.1 eV of the edge.", "A density-of-states mass is that of one band with both spins which would hold as many carriers.", "The moments are held in their order, which a real crystal may have lost at 300 K. Another order, even of nearly the same energy, can halve or double a heavy mass.", "Values are capped at 50 mₑ. A heavier mass is only rough, and the interpolation's noise can make it far too light.", "These masses can depend strongly on the U, and with the same U two codes differed by a quarter in one of our tests. Real carriers in such a crystal may hop as small polarons, which are left out.", "Coordinates of k are in the reciprocal axes of the conventional cell.", "The remaining notes are on the crystal's structure and ground state.", "In our tests on oxides, the gap in r²SCAN with a U missed measured ones by 0.5 eV on average, and was about as often too wide as too narrow.", "r²SCAN+U can choose the wrong magnetic order, or give one to a crystal that really has none."], "caution": "Some of these results are doubtful; see the notes after them.", "structure": {"cell": {"a": 4.846, "b": 7.946, "c": 11.333, "alpha": 88.58, "beta": 89.42, "gamma": 87.16}, "sites": [["Ba", "2i", 0.2688, 0.9942, 0.3229], ["V", "1a", 0, 0, 0], ["V", "2i", 0.2815, 0.5051, 0.297], ["H", "1h", 0.5, 0.5, 0.5], ["P", "2i", 0.1813, 0.7052, 0.5507], ["P", "2i", 0.234, 0.3031, 0.8424], ["P", "2i", 0.4747, 0.2427, 0.0746], ["O", "2i", 0.0134, 0.436, 0.8102], ["O", "2i", 0.0799, 0.3194, 0.3743], ["O", "2i", 0.1349, 0.1235, 0.8465], ["O", "2i", 0.1313, 0.6811, 0.4188], ["O", "2i", 0.2319, 0.7981, 0.9652], ["O", "2i", 0.2718, 0.8838, 0.5702], ["O", "2i", 0.3067, 0.0845, 0.0922], ["O", "2i", 0.3247, 0.3532, 0.9718], ["O", "2i", 0.4095, 0.5659, 0.5863], ["O", "2i", 0.4628, 0.3403, 0.1862], ["O", "2i", 0.4901, 0.307, 0.7619]], "relaxed_in": "r²SCAN+U (U = 1 eV on V)", "starting_structure": "a calculated one from the Materials Project"}, "values": {"electron_mass_mₑ": "over 50", "electron_masses_by_direction_mₑ": {"along a": 28, "at 6° from the normal to the ac plane": "over 50", "at 7° from c": "over 50"}, "electron_density_of_states_mass_mₑ": 14, "effective_density_of_conduction_states_at_300_K_per_cm3": 1.3e+21, "conduction_bottom_at": "Γ", "distance_to_the_next_conduction_band_of_its_spin_eV": 0.01, "distance_to_the_conduction_bottom_of_the_other_spin_eV": 1.28, "hole_mass_mₑ": 16, "hole_masses_by_direction_mₑ": {"along a": 6.0, "normal to the ac plane": "over 50", "along c": "over 50"}, "hole_density_of_states_mass_mₑ": 5.8, "effective_density_of_valence_states_at_300_K_per_cm3": 3.5e+20, "valence_top_at": "zone-boundary point k = (0.5, 0, 0.5)", "distance_to_the_next_valence_band_of_its_spin_eV": 0.13, "distance_to_the_valence_top_of_the_other_spin_eV": 1.85}, "ground_state": {"method": "r²SCAN+U", "program": "dft", "energy_above_hull_meV_per_atom": 0, "magnetic_order": "ferromagnetic", "kind_of_order_is_decided_in_this_method": false}, "notes_on_the_results": {"notes": ["Electrons, whose edge lies at Γ: 28.5 mₑ along a, 330 at 6° from the normal to the ac plane and 410 at 7° from c, with a harmonic mean of 74. Their density-of-states mass, that of one band with both spins which would hold as many carriers as all their valleys do, is 14.0 mₑ. At the edge's own wavevector, the next band of its spin lies 0.02 eV higher. Among the states within 0.1 eV of the edge, that vertical distance falls to about 0.01 eV. The other spin's edge lies about 1.28 eV higher.", "Holes, whose edge lies at the zone-boundary point k = (0.5, 0, 0.5): 6.04 mₑ along a, 61 normal to the ac plane and 120 along c, with a harmonic mean of 15.8. Their density-of-states mass, that of one band with both spins which would hold as many carriers as all their valleys do, is 5.75 mₑ. At the edge's own wavevector, the next band of its spin lies 0.27 eV lower. Among the states within 0.1 eV of the edge, that vertical distance falls to about 0.13 eV. The other spin's edge lies about 1.85 eV lower.", "The gap of these bands, 1.51 eV, is well under HSE06's, 3.14, but HSE06 can overstate the gaps of such compounds, so either may be the nearer.", "The remaining notes are on the crystal's structure and ground state.", "The magnetic order is undecided, since the lowest states are too close to rank with confidence."], "on_the_method": {"known_error": "We have no test on magnets or on bands as narrow as its electrons' and holes', whose masses depend strongly on the functional and the U, and whose real carriers often hop as small polarons."}}, "run_times": {"this_property": ["r²SCAN+U single point with band energies, 4 runs (34 atoms, 128 k-points, spin-polarised): from 81 s (bands at 64 k-points) to 2.3 min (bands at 320 k-points) on 16 vCPUs (AMD EPYC), summing to 7.8 min.", "BoltzTraP2, band interpolation and Boltzmann transport (34 atoms, 9 bands, 286 irreducible k-points): 5 s on 4 vCPUs (AMD EPYC).", "Together these used 2.1 vCPU-hours."]}}